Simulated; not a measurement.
{"material": "amorphous La₂Hf₂O₇", "defect": "Cl in place of O", "method": "These results are calculated by density functional theory, in the hybrid HSE06 unless a key names another functional. The film is modelled by 6 periodic cells, with no surface, which were chosen from 8 for a low energy and a wide gap. First the learned potential PET-MAD-S 1.6 quenched them from the melt at about 80 K/ps, with springs to keep hot anions from pairing. r²SCAN then aged each by keeping whichever of over 100 local disturbances lowered it, and r²SCAN+rVV10 relaxed it to zero stress. Plain r²SCAN then relaxed its atoms once more. Each site is a random O atom of a cell. The film only relaxes about the defect, and isn't melted or annealed with it, so an impurity that was there during growth may be bonded otherwise. Our plane-wave PAW DFT code relaxed each charge at fixed volume and spin, first in r²SCAN (500 eV) from distorted starts and from the neighbouring charges' structures, and then in HSE06 (450 eV) from the best of those, at Γ. Spin–orbit coupling and zero-point motion are left out. Charged cells have Kumagai and Oba's correction, and vertical levels that of Gake et al., both in our own code, with the film's dielectric constants from perturbation theory in r²SCAN, at Γ in one to three of its cells.", "known_error": "In our tests, mostly on vacancies, H and main-group guests in oxides and nitrides, a site's thermodynamic level in HSE06 moved by 0.05 eV in VASP at the same structures (root mean square), by 0.2 in a cell four times as large, and by 0.2 with 60% more starts, which moved a mean of six sites by 0.1. Most hardly moved, and a few by 1 eV or more. Those starts moved HSE06's vertical levels by 0.4 eV, and formation energies in both HSE06 and r²SCAN by 0.2, apart from two sites in Si₃N₄. Where we compared them, HSE06's gaps of such cells lay from about 1.5 eV under measured ones (SiO₂ and AlN) to about 1 over (Nb₂O₅), so whether a level near an edge is in a real film's gap isn't settled.", "check_against_measurements": "In HSE06, eleven vertical levels in amorphous oxides were 0.9 eV from measured absorption, photoemission and detrapping energies (root mean square), which misses our bar of 0.6, though an absorption also has the attraction that these leave out. The error in a change was 1.2 eV, against 2.1 for predicting none. HSE06's thermodynamic levels in two silicate glasses failed against redox potentials in melts: under 80% of pairs were in order, and changes were worse than predicting none. A melt compensates each charge and these cells don't, and the errors follow the defect's charge, by about 1 eV for each unit.", "definitions": "A level is the Fermi level at which two relaxed charges are equal in energy, whatever barrier lies between them. A vertical level keeps the atoms of its first charge, and has no attraction between electron and hole. Each method's edges are its own highest filled and lowest empty levels of the same cell with nothing added. They can be tail states, and they and the film's own traps can lie on the miscoordinated atoms that a fast quench leaves. U is the level at which a charge gains an electron less that at which it loses one. It is given only at sites where every carrier is on or beside the defect, so its mean needn't be the difference of the mean levels. A carrier counts as spread if under about half of it lies in a sphere of 15 atoms' volume. So small a cell can't hold a shallow, hydrogen-like state. A state with no unpaired electron is spin-restricted. Each method has its own state of each charge, which is the lowest that it found, except that one with a spread carrier has to be 0.7 eV lower to count, and one with a carrier trapped elsewhere 0.5 eV. Charges that weren't tried can be lower, as the film itself can trap further carriers. A bond is any contact within 0.45 Å of the covalent radii's sum that no third atom bridges at over 80°. Formation energies have the Fermi level at the method's own valence edge, and exchange atoms with Cl₂ molecules and O₂ molecules. They leave out what the glass itself gained, where undoing the defect shows a gain. An atom's spin or share is that in its Voronoi cell.", "charges_tried": ["+1", "0", "−1"], "site": "6 of 6", "place_angstrom": [0.81, 2.84, 4.17], "bonds_of_the_O_that_was_there_in_r2scan": "La at 2.33, La at 2.38, La at 2.44, La at 2.47 Å", "the_host_cells_atoms_by_number_of_bonds_in_r2scan": {"Hf": {"5": 4, "6": 14, "7": 2}, "La": {"6": 4, "7": 9, "8": 5, "9": 2}, "O": {"2": 1, "3": 21, "4": 42, "5": 6}}, "structure_before_relaxing_made_from_the_r2scan_host": {"lattice_angstrom": [[11.973, 0.012, -0.016], [0.012, 11.508, 0.212], [-0.016, 0.212, 11.864]], "positions_angstrom": {"Hf1": [10.9, 8.78, 0.99], "Hf2": [3.92, 0.86, 1.84], "Hf3": [9.45, 5.46, 1.8], "Hf4": [9.27, 10.2, 3.89], "Hf5": [8.65, 1.18, 5.83], "Hf6": [4.25, 6.59, 11.87], "Hf7": [7.17, 8.14, 1.82], "Hf8": [6.09, 4.37, 1.38], "Hf9": [9.15, 7.22, 5.05], "Hf10": [11.03, 8.84, 9.64], "Hf11": [0.16, 7.12, 3.67], "Hf12": [0.61, 10.91, 2.6], "Hf13": [4.72, 2.57, 11.09], "Hf14": [8.32, 10.14, 11.08], "Hf15": [2.32, 0.95, 8.49], "Hf16": [7.51, 0.7, 1.78], "Hf17": [5.43, 7.11, 8.13], "Hf18": [0.5, 5.85, 0.44], "Hf19": [10.63, 4.83, 9.7], "Hf20": [2.55, 6.43, 5.72], "La21": [7.87, 6.75, 10.68], "La22": [3.52, 3.91, 7.59], "La23": [8.17, 9.4, 7.57], "La24": [10.73, 2.1, 3.0], "La25": [4.81, 10.02, 10.86], "La26": [6.11, 0.85, 8.06], "La27": [2.03, 1.14, 5.18], "La28": [2.38, 4.13, 2.82], "La29": [5.77, 9.95, 4.69], "La30": [3.11, 8.36, 2.64], "La31": [7.88, 4.62, 7.47], "La32": [3.19, 9.53, 7.08], "La33": [0.95, 2.59, 11.42], "La34": [10.92, 1.36, 8.3], "La35": [1.48, 6.65, 9.14], "La36": [11.65, 9.63, 6.37], "La37": [8.36, 2.73, 11.12], "La38": [5.54, 2.18, 4.71], "La39": [11.76, 4.17, 5.85], "La40": [5.72, 6.07, 4.36], "O41": [1.28, 5.56, 4.44], "O42": [7.33, 2.75, 6.08], "O43": [3.36, 7.13, 7.6], "O44": [3.71, 10.76, 5.29], "O45": [0.57, 4.78, 10.4], "O46": [0.65, 4.05, 1.26], "O47": [6.18, 4.0, 3.33], "O48": [9.81, 8.0, 6.74], "O49": [10.39, 4.13, 7.82], "O50": [10.37, 5.54, 11.78], "O51": [1.6, 6.52, 2.13], "O52": [5.59, 8.24, 2.98], "O53": [10.62, 2.73, 10.26], "O54": [3.95, 7.62, 4.88], "O55": [0.37, 1.1, 1.44], "O56": [0.27, 11.3, 4.45], "O57": [4.21, 1.91, 6.73], "O58": [7.97, 4.56, 0.73], "O59": [7.68, 6.02, 5.65], "O60": [5.67, 0.47, 2.84], "O61": [3.89, 11.07, 8.88], "O62": [7.95, 8.91, 4.85], "O63": [5.5, 5.18, 7.59], "O64": [4.57, 0.56, 11.78], "O65": [6.98, 10.54, 9.57], "O66": [6.76, 0.09, 5.89], "O67": [8.96, 8.67, 9.75], "O68": [10.04, 4.19, 3.05], "O69": [8.24, 6.74, 2.93], "O70": [0.88, 0.83, 9.75], "O71": [9.0, 8.17, 0.66], "O72": [8.63, 1.03, 7.84], "O73": [10.56, 8.61, 4.11], "O74": [3.9, 8.3, 0.52], "O75": [3.51, 2.04, 3.46], "O76": [5.0, 4.6, 11.41], "O77": [1.57, 5.28, 7.17], "O78": [6.25, 2.41, 9.78], "O79": [0.03, 8.04, 11.41], "O80": [7.87, 0.39, 11.73], "O81": [1.45, 2.37, 7.29], "O82": [3.27, 2.47, 9.64], "O83": [7.38, 6.99, 8.41], "O84": [0.79, 8.71, 8.48], "O85": [2.38, 6.3, 11.37], "O86": [0.66, 8.92, 2.25], "O87": [4.34, 5.53, 1.93], "O88": [7.73, 10.12, 2.48], "O89": [8.55, 4.74, 9.77], "O90": [3.21, 2.45, 0.76], "O91": [10.98, 6.78, 9.23], "O92": [10.46, 10.18, 11.24], "O93": [8.55, 0.73, 3.67], "O94": [9.59, 10.79, 5.82], "O95": [1.53, 11.2, 7.26], "O96": [5.04, 7.38, 10.07], "O97": [10.53, 10.5, 2.21], "O98": [6.37, 6.52, 0.77], "O99": [2.69, 10.86, 2.4], "O100": [8.95, 1.99, 1.43], "O101": [11.03, 6.82, 1.89], "O102": [10.78, 6.1, 4.76], "O103": [10.59, 10.38, 8.38], "O104": [6.18, 2.34, 0.9], "O105": [5.63, 8.85, 7.11], "O106": [10.41, 2.08, 5.74], "O107": [6.72, 9.26, 11.9], "O108": [1.3, 8.08, 5.16], "O109": [3.8, 4.85, 5.26], "Cl110": [0.81, 2.84, 4.17]}}, "gap_in_hse06_ev": 5.37, "gap_in_r2scan_ev": 4.3, "levels": [{"charges": "+1/0", "above_valence_edge_in_hse06_ev": 4.65, "below_conduction_edge_in_hse06_ev": 0.71, "above_valence_edge_in_r2scan_ev": 3.78, "notes_on_hse06": ["Here a carrier lies mainly on the film's atoms beyond the defect's first neighbours at charge 0, in a trap that the film has anyway or that the defect made."]}, {"charges": "0/−1", "above_valence_edge_in_hse06_ev": 4.49, "below_conduction_edge_in_hse06_ev": 0.87, "above_valence_edge_in_r2scan_ev": 3.9, "notes_on_hse06": ["Here a carrier lies mainly on the film's atoms beyond the defect's first neighbours at charge 0 and −1, in a trap that the film has anyway or that the defect made."]}, {"charges": "+1/−1", "above_valence_edge_in_hse06_ev": 4.57, "below_conduction_edge_in_hse06_ev": 0.79, "above_valence_edge_in_r2scan_ev": 3.84, "notes_on_hse06": ["Here a carrier lies mainly on the film's atoms beyond the defect's first neighbours at charge −1, in a trap that the film has anyway or that the defect made."]}], "states_in_hse06": [{"charge": "+1", "unpaired_electrons": 0, "lowest_of_the_charges_tried_at_fermi_levels": "below 4.57 eV", "formation_energy_in_hse06_ev": -1.6, "formation_energy_in_r2scan_ev": -0.77, "correction_included_in_hse06_ev": 0.1, "bonds_of_the_added_Cl": "La at 2.88, La at 2.90, La at 3.03, Hf at 3.08, La at 3.27 Å", "other_minima": [{"uncorrected_energy_over_this_in_hse06_ev": 0.48, "unpaired_electrons": 0}], "unpaired_electrons_tried_in_either_method": [0], "starts": {"HSE06": 3, "r²SCAN": 10}, "largest_force_ev_per_angstrom": 0.013, "relaxed_positions_of_atoms_that_moved_over_0.15_angstrom": {"Hf1": [10.9, 9.01, 0.98], "Hf2": [3.89, 1.13, 1.69], "Hf3": [9.6, 5.44, 1.99], "Hf4": [9.25, 10.2, 4.06], "Hf5": [8.93, 1.04, 6.08], "Hf6": [4.12, 7.0, 11.51], "Hf8": [6.25, 5.06, 1.49], "Hf9": [9.27, 7.19, 5.17], "Hf12": [0.57, 11.11, 2.7], "Hf13": [4.51, 3.49, 10.6], "Hf15": [2.27, 1.07, 8.38], "Hf16": [6.83, 0.07, 1.36], "Hf17": [5.33, 6.94, 8.28], "Hf18": [0.5, 6.06, 0.43], "Hf19": [10.62, 4.68, 9.83], "Hf20": [2.38, 6.44, 5.64], "La21": [8.33, 6.75, 10.76], "La22": [3.73, 3.85, 7.1], "La24": [9.86, 1.66, 2.01], "La25": [4.83, 10.29, 10.82], "La26": [6.12, 0.96, 7.87], "La27": [2.59, 0.83, 5.06], "La28": [2.65, 4.49, 2.78], "La30": [3.09, 8.58, 2.63], "La32": [3.27, 9.42, 7.49], "La33": [0.91, 2.7, 11.53], "La34": [10.61, 0.97, 8.99], "La35": [1.48, 6.43, 9.01], "La36": [11.79, 9.71, 6.41], "La37": [7.84, 2.93, 11.22], "La38": [6.19, 2.29, 4.19], "La39": [11.88, 3.74, 6.13], "La40": [5.73, 6.28, 4.79], "O41": [1.06, 5.47, 4.41], "O42": [7.61, 2.62, 6.06], "O43": [3.31, 6.99, 7.46], "O44": [3.77, 10.42, 5.53], "O46": [0.98, 4.31, 1.21], "O47": [6.04, 4.44, 3.34], "O48": [9.92, 7.84, 6.86], "O49": [10.47, 4.26, 7.89], "O50": [10.47, 5.59, 11.91], "O51": [1.6, 6.75, 2.18], "O53": [10.43, 2.79, 10.68], "O54": [3.72, 7.56, 4.64], "O55": [0.06, 1.02, 1.19], "O56": [0.61, 11.09, 4.62], "O57": [4.68, 1.94, 6.15], "O58": [8.1, 4.73, 0.73], "O59": [7.91, 5.86, 5.68], "O60": [5.44, 0.27, 2.9], "O61": [3.93, 11.35, 8.89], "O62": [7.96, 8.71, 4.96], "O63": [5.62, 5.28, 7.11], "O64": [5.17, 0.67, 12.11], "O66": [7.01, -0.2, 6.05], "O68": [9.9, 3.71, 2.67], "O69": [7.89, 6.55, 2.62], "O70": [0.89, 1.08, 9.71], "O71": [8.92, 8.48, 0.65], "O72": [8.48, 0.92, 8.1], "O74": [3.91, 8.58, 0.5], "O75": [3.79, 2.35, 3.22], "O76": [4.46, 5.42, 9.98], "O77": [1.56, 5.1, 7.07], "O78": [6.08, 2.78, 9.58], "O79": [-0.01, 8.26, 11.46], "O80": [8.31, 0.57, 11.72], "O81": [1.84, 2.31, 6.82], "O82": [3.28, 2.69, 9.2], "O83": [7.24, 6.86, 8.72], "O85": [2.21, 6.67, 11.25], "O86": [0.67, 9.2, 2.17], "O87": [4.26, 5.66, 1.36], "O88": [7.65, 10.08, 2.77], "O90": [3.26, 2.44, 0.26], "O91": [10.86, 6.73, 9.48], "O92": [10.47, 10.37, 11.17], "O93": [8.93, 0.76, 3.98], "O94": [9.62, 10.58, 6.01], "O95": [1.72, 11.13, 7.28], "O96": [4.5, 8.15, 9.76], "O97": [10.45, 10.63, 2.39], "O98": [6.34, 6.89, 0.33], "O99": [2.61, 11.24, 2.44], "O100": [7.45, 1.88, 1.82], "O101": [11.02, 7.05, 1.79], "O102": [10.44, 5.97, 4.06], "O104": [5.8, 3.57, 0.27], "O105": [5.67, 8.46, 6.99], "O106": [10.7, 1.71, 6.63], "O107": [6.69, 9.95, 12.25], "O108": [1.1, 7.98, 5.19], "O109": [3.67, 4.96, 5.04], "Cl110": [0.61, 2.44, 3.67]}}, {"charge": "0", "unpaired_electrons": 1, "carriers": "some trapped elsewhere in the film", "formation_energy_in_hse06_ev": 3.05, "formation_energy_in_r2scan_ev": 3.01, "bonds_of_the_added_Cl": "La at 2.85, La at 2.92, La at 3.03, Hf at 3.10, La at 3.29 Å", "atoms_with_most_spin": [{"atom": "Hf2", "spin": 0.28, "from_the_added_atom_angstrom": 4.1, "bonds": "O at 2.00, O at 2.04, O at 2.05, O at 2.07, O at 2.21 Å"}, {"atom": "La25", "spin": 0.13, "from_the_added_atom_angstrom": 7.5, "bonds": "O at 2.33, O at 2.38, O at 2.39, O at 2.45, O at 2.46, O at 2.53 Å"}, {"atom": "O99", "spin": 0.1, "from_the_added_atom_angstrom": 3.6, "bonds": "Hf at 2.05, Hf at 2.05, La at 2.65, La at 2.70 Å"}], "other_minima": [{"uncorrected_energy_over_this_in_hse06_ev": 0.31, "unpaired_electrons": 1}, {"uncorrected_energy_over_this_in_hse06_ev": 0.47, "unpaired_electrons": 1}, {"uncorrected_energy_over_this_in_hse06_ev": 0.9, "unpaired_electrons": 1}], "unpaired_electrons_tried_in_either_method": [1], "starts": {"HSE06": 5, "r²SCAN": 21}, "largest_force_ev_per_angstrom": 0.006, "relaxed_positions_of_atoms_that_moved_over_0.15_angstrom": {"Hf1": [10.91, 8.98, 0.98], "Hf2": [3.83, 1.04, 1.6], "Hf3": [9.61, 5.41, 1.99], "Hf4": [9.28, 10.17, 4.04], "Hf5": [8.91, 1.03, 6.02], "Hf6": [4.12, 7.0, 11.48], "Hf8": [6.27, 5.08, 1.47], "Hf9": [9.28, 7.16, 5.18], "Hf12": [0.61, 11.07, 2.71], "Hf13": [4.49, 3.51, 10.59], "Hf15": [2.25, 1.04, 8.36], "Hf16": [6.84, 0.07, 1.38], "Hf17": [5.34, 6.89, 8.29], "Hf18": [0.52, 6.01, 0.43], "Hf19": [10.62, 4.62, 9.87], "Hf20": [2.39, 6.41, 5.63], "La21": [8.35, 6.7, 10.74], "La22": [3.73, 3.81, 7.1], "La23": [8.13, 9.21, 7.6], "La24": [9.9, 1.63, 1.95], "La25": [4.76, 10.34, 10.87], "La26": [6.1, 0.93, 7.87], "La27": [2.61, 0.77, 5.01], "La28": [2.68, 4.43, 2.73], "La29": [5.83, 9.88, 4.8], "La30": [3.1, 8.55, 2.63], "La31": [7.92, 4.47, 7.49], "La32": [3.28, 9.39, 7.52], "La34": [10.54, 0.99, 8.97], "La35": [1.45, 6.4, 8.99], "La36": [11.77, 9.7, 6.42], "La37": [7.81, 2.89, 11.19], "La38": [6.14, 2.28, 4.12], "La39": [11.9, 3.68, 6.13], "La40": [5.74, 6.25, 4.8], "O41": [1.08, 5.44, 4.39], "O42": [7.65, 2.65, 5.88], "O43": [3.31, 6.95, 7.46], "O44": [3.85, 10.43, 5.62], "O46": [0.99, 4.26, 1.19], "O47": [5.99, 4.44, 3.31], "O48": [9.94, 7.81, 6.86], "O50": [10.48, 5.56, 11.91], "O51": [1.61, 6.72, 2.17], "O53": [10.42, 2.75, 10.73], "O54": [3.74, 7.55, 4.66], "O55": [0.11, 1.0, 1.21], "O56": [0.51, 11.08, 4.63], "O57": [4.69, 1.93, 6.13], "O58": [8.12, 4.71, 0.72], "O59": [7.92, 5.83, 5.7], "O60": [5.43, 0.2, 2.87], "O61": [3.93, 11.34, 8.88], "O62": [7.97, 8.67, 4.95], "O63": [5.63, 5.24, 7.11], "O64": [5.24, 0.76, 12.09], "O66": [7.04, -0.23, 6.07], "O68": [9.92, 3.68, 2.65], "O69": [7.88, 6.52, 2.61], "O70": [0.79, 1.14, 9.6], "O71": [8.92, 8.46, 0.66], "O72": [8.42, 1.18, 8.06], "O74": [3.92, 8.56, 0.5], "O75": [3.74, 2.27, 3.17], "O76": [4.46, 5.43, 9.95], "O77": [1.56, 5.07, 7.07], "O78": [6.04, 2.77, 9.53], "O79": [-0.01, 8.23, 11.45], "O80": [8.34, 0.55, 11.73], "O81": [1.86, 2.28, 6.79], "O82": [3.22, 2.68, 9.23], "O83": [7.24, 6.83, 8.73], "O84": [0.8, 8.56, 8.5], "O85": [2.21, 6.66, 11.23], "O86": [0.68, 9.16, 2.18], "O87": [4.27, 5.65, 1.32], "O88": [7.67, 10.05, 2.77], "O90": [3.31, 2.59, 0.33], "O91": [10.84, 6.7, 9.49], "O92": [10.46, 10.33, 11.17], "O93": [8.96, 0.72, 3.93], "O94": [9.6, 10.56, 6.0], "O95": [1.71, 11.09, 7.28], "O96": [4.51, 8.17, 9.74], "O97": [10.46, 10.6, 2.36], "O98": [6.35, 6.89, 0.31], "O99": [2.66, 11.17, 2.76], "O100": [7.46, 1.88, 1.83], "O101": [11.03, 7.01, 1.78], "O102": [10.45, 5.93, 4.05], "O104": [5.84, 3.62, 0.2], "O105": [5.69, 8.4, 6.98], "O106": [10.69, 1.66, 6.59], "O107": [6.67, 9.95, 12.26], "O108": [1.1, 7.96, 5.19], "O109": [3.69, 4.93, 5.03], "Cl110": [0.61, 2.43, 3.68]}}, {"charge": "−1", "unpaired_electrons": 0, "carriers": "some trapped elsewhere in the film", "lowest_of_the_charges_tried_at_fermi_levels": "above 4.57 eV", "formation_energy_in_hse06_ev": 7.55, "formation_energy_in_r2scan_ev": 6.91, "correction_included_in_hse06_ev": 0.08, "bonds_of_the_added_Cl": "La at 2.79, La at 2.86, La at 2.88, La at 2.95 Å", "trapped_pairs": [{"what": "a pair of electrons", "mainly_on": [{"atom": "Hf13", "share": 0.27, "from_the_added_atom_angstrom": 6.5, "bonds": "O at 2.01, O at 2.10, O at 2.11, O at 2.11, O at 2.30 Å"}, {"atom": "La22", "share": 0.13, "from_the_added_atom_angstrom": 4.6, "bonds": "O at 2.35, O at 2.39, O at 2.43, O at 2.44, O at 2.50, O at 2.57 Å"}, {"atom": "Hf17", "share": 0.11, "from_the_added_atom_angstrom": 7.6, "bonds": "O at 1.98, O at 2.02, O at 2.04, O at 2.08, O at 2.13 Å"}]}], "other_minima": [{"uncorrected_energy_over_this_in_hse06_ev": 0.09, "unpaired_electrons": 0}, {"uncorrected_energy_over_this_in_hse06_ev": 0.29, "unpaired_electrons": 2, "carriers": "some away from the defect"}, {"uncorrected_energy_over_this_in_hse06_ev": 0.34, "unpaired_electrons": 2}, {"uncorrected_energy_over_this_in_hse06_ev": 0.35, "unpaired_electrons": 0}, {"uncorrected_energy_over_this_in_hse06_ev": 0.99, "unpaired_electrons": 2}], "unpaired_electrons_tried_in_either_method": [0, 2], "starts": {"HSE06": 6, "r²SCAN": 29}, "largest_force_ev_per_angstrom": 0.031, "relaxed_positions_of_atoms_that_moved_over_0.15_angstrom": {"Hf2": [4.06, 1.31, 1.47], "Hf4": [9.34, 10.2, 4.04], "Hf5": [8.78, 1.06, 6.13], "Hf6": [4.17, 6.88, 11.73], "Hf7": [7.16, 8.21, 1.97], "Hf8": [6.01, 4.71, 1.38], "Hf10": [11.08, 8.61, 9.56], "Hf12": [0.61, 11.18, 2.51], "Hf13": [4.63, 3.37, 10.54], "Hf15": [2.33, 0.83, 8.35], "Hf16": [6.99, 0.08, 1.22], "Hf17": [5.23, 6.73, 8.26], "Hf18": [0.52, 6.02, 0.47], "Hf20": [2.4, 6.33, 5.7], "La21": [7.86, 6.63, 10.8], "La22": [3.62, 3.69, 7.15], "La23": [7.92, 9.0, 7.66], "La24": [9.96, 1.88, 2.92], "La27": [2.61, 0.81, 4.94], "La28": [2.6, 4.49, 2.86], "La29": [6.11, 10.32, 4.68], "La30": [3.18, 8.7, 2.83], "La31": [7.86, 4.44, 7.57], "La32": [3.42, 9.33, 7.03], "La33": [0.79, 2.72, 11.61], "La34": [10.56, 0.68, 9.49], "La35": [1.58, 6.39, 9.08], "La36": [11.81, 9.67, 6.41], "La37": [8.13, 2.85, 11.27], "La38": [6.05, 2.35, 4.27], "La39": [11.57, 4.09, 5.93], "La40": [5.74, 6.29, 4.8], "O41": [1.11, 5.43, 4.44], "O42": [7.24, 2.48, 6.3], "O43": [3.27, 7.02, 7.48], "O44": [3.81, 10.29, 4.96], "O46": [0.93, 4.28, 1.29], "O47": [6.22, 4.45, 3.36], "O50": [10.37, 5.69, 11.83], "O51": [1.6, 6.78, 2.26], "O52": [5.67, 8.39, 3.25], "O53": [10.48, 2.82, 10.61], "O54": [3.72, 7.46, 4.71], "O55": [-0.2, 1.22, 1.36], "O56": [0.69, 11.05, 4.42], "O57": [4.63, 1.6, 6.05], "O58": [7.95, 4.73, 0.8], "O59": [7.89, 5.94, 5.81], "O61": [3.94, 10.96, 8.77], "O62": [8.03, 8.91, 5.0], "O63": [5.56, 5.15, 7.04], "O64": [5.22, 0.48, 11.99], "O65": [6.89, 10.32, 9.59], "O66": [7.11, -0.41, 6.51], "O67": [8.95, 8.51, 9.78], "O68": [10.03, 4.02, 2.69], "O70": [0.94, 1.0, 9.7], "O72": [8.81, 1.23, 8.14], "O74": [3.96, 8.5, 0.65], "O75": [3.8, 2.39, 3.15], "O76": [5.42, 5.21, 11.15], "O77": [1.53, 5.06, 7.11], "O78": [6.34, 2.78, 9.67], "O80": [8.26, 0.44, 11.32], "O81": [1.88, 2.13, 6.91], "O82": [3.8, 2.16, 9.03], "O83": [7.17, 6.7, 8.64], "O84": [0.84, 8.55, 8.49], "O85": [2.26, 6.61, 11.36], "O86": [0.73, 9.3, 1.91], "O87": [4.22, 5.63, 1.66], "O88": [7.73, 10.13, 2.67], "O90": [3.18, 2.39, -0.02], "O93": [8.12, 0.58, 4.16], "O94": [10.01, 10.99, 5.73], "O95": [1.82, 11.0, 7.09], "O96": [4.75, 7.8, 9.97], "O97": [10.44, 10.59, 2.36], "O98": [6.33, 6.85, 0.77], "O99": [2.61, 11.51, 2.18], "O100": [8.03, 1.72, 1.61], "O101": [11.04, 6.99, 1.89], "O102": [10.66, 5.94, 4.58], "O104": [5.59, 2.87, 0.75], "O105": [5.64, 8.27, 6.97], "O106": [10.03, 2.39, 5.34], "O107": [6.72, 9.83, 12.28], "O108": [1.19, 7.97, 5.22], "O109": [3.68, 4.87, 5.07], "Cl110": [0.72, 2.53, 3.81]}}]}